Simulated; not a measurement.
{"formula": "Ba2SiO4", "space_group": "Pnma", "property": "vacancy", "of": {"defect": "Ba vacancy", "site": ["Ba", "4c", 0.339, 0.25, 0.9155], "charge": 0}, "method": {"name": "r²SCAN supercell, relaxed in a fixed cell", "program": "dft", "known_error": "In 25 pure metals the vacancy's energy was 0.3 eV from the measured one on average and up to 1.1 eV off, and five vacancies other than O's in compounds with a gap were 0.2 to 1.1 eV too low; no alloy or metallic compound was checked, and of magnetic compounds only two oxides, whose O vacancies were 0.3 and 0.9 eV too high."}, "notes": ["It is in a supercell of 112 atoms that repeats every 12.7 Å.", "In the compound the chemical potential of Ba is at most its element's, and wherever it is lower, the vacancy costs less by as much.", "Only the neutral defect was calculated, though in a crystal with a gap a charged one may cost less.", "An element's sites are numbered in the order in which the structure lists them.", "The remaining notes are on the crystal's structure and ground state.", "The gap in r²SCAN is typically 20 to 30% too narrow, by our tests."], "caution": "Some of these results are doubtful; see the notes after them.", "structure": {"cell": {"a": 7.521, "b": 5.802, "c": 10.257}, "sites": [["Ba", "4c", 0.0086, 0.25, 0.1943], ["Ba", "4c", 0.339, 0.25, 0.9155], ["Si", "4c", 0.272, 0.25, 0.5794], ["O", "4c", 0.1941, 0.25, 0.4291], ["O", "4c", 0.4885, 0.25, 0.584], ["O", "8d", 0.1928, 0.0189, 0.6498]], "relaxed_in": "r²SCAN", "starting_structure": "a guess, made by putting other elements into another crystal's structure, and relaxing or resizing it with learned potentials"}, "values": {"formation_energy_with_its_atom_put_in_its_element_eV": 9.28, "the_same_with_no_atom_moved_eV": 10.36, "element_as": "bcc Ba (space group Im-3m)", "change_of_net_moment_muB": 1.9}, "ground_state": {"method": "r²SCAN", "program": "dft", "energy_above_hull_meV_per_atom": 0, "magnetic_order": "none"}, "notes_on_the_results": {"notes": ["Of the sites that DFT relaxed, the cheapest is Ba2.", "Relaxing moves the nearest atoms: 8 O by 0.06 to 0.27 Å outwards.", "The crystal's gap in r²SCAN is 5.40 eV, and the vacancy leaves 2.0 holes in the valence band or near it. Electrons or holes crowd the band of so small a cell, and an estimate of that, 0.02 eV, has been taken off the energy.", "Many real oxides, nitrides and halides trap a hole on one or two anions beside a cation's vacancy, and a functional without exact exchange tends to spread it. So such a vacancy's empty levels may lie much deeper in the gap, and nothing here shows that it is a shallow acceptor.", "A learned potential (PET-OMat) gave DFT its first guesses, and found no other low minimum by pushing the atoms around this vacancy. Eight further starting structures for DFT had a new bond between two of the vacancy's anions. Those gave no clearly lower form. Also relaxed: Ba1 from its first guess, 0.72 eV higher (its largest move is Ba's 0.34 Å); Ba2 from a starting structure with bonded anions, 1.44 eV higher (its largest move is O's 0.71 Å and its shortest new contact is O–O at 1.56 Å); Ba2 from a starting structure with bonded anions, 1.51 eV higher (its largest move is O's 0.70 Å and its shortest new contact is O–O at 1.56 Å); Ba2 from a starting structure with bonded anions, 1.66 eV higher; Ba1 from a starting structure with bonded anions, 1.77 eV higher; Ba1 from a starting structure with bonded anions, 2.01 eV higher.", "The remaining notes are on the crystal's structure and ground state.", "The crystal's relaxation began in space group P2_1/c with 28 atoms in the primitive cell, and ended within 0.03 Å of the higher symmetry of space group Pnma."]}, "run_times": {"this_property": ["The learned potential PET-OMat, relaxations of a supercell with a vacancy (111 atoms, 2 defect positions): 3.0 min on 16 vCPUs (AMD EPYC).", "r²SCAN relaxation in a fixed cell, 16 runs (4 k-points): from 34 s (111 atoms, 4 steps) to 1.8 min (111 atoms, spin-polarised, 6 steps) on 16 vCPUs (AMD EPYC), summing to 19 min.", "r²SCAN single point, 34 runs: from 9 s (28 atoms, 48 k-points) to 2.8 min (111 atoms, 12 k-points, spin-polarised) on 16 vCPUs (AMD EPYC), summing to 33 min.", "r²SCAN single point (28 atoms, 16 k-points): 16 s on 4 vCPUs (AMD EPYC).", "Together these used 14 vCPU-hours.", "Its runs, timed or not, include those on the perfect crystal, but not any shared ones behind its element's energy."]}}